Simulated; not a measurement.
{"formula": "CuZn2MnSe4", "space_group": "I-42m", "property": "magnetocrystalline anisotropy and orbital moments", "method": {"name": "r²SCAN with spin–orbit coupling, in the projected form, by second variation, summed by tetrahedra", "program": "dft", "known_error": "On 20 ferromagnetic metals in our tests, given their measured structures and orders, it had the measured easy direction for 16 and the anisotropy constant within a factor of two for 10, but another order can reverse its sign. r²SCAN has no unique form for spins that can tilt. On 60 random magnets with small cells, in the DFT code but with smearing, older PAW data and coarser k-meshes, the spin–orbit part in its multicollinear form, which we trust less, differed from the projected form's by a median of 21%, and had the other sign for 6. In the projected form, second variation came within 10% of self-consistent runs for 56 of the 58 of those that had both."}, "notes": ["The anisotropy is for 0 K, and includes the dipolar energy. We haven't tested the orbital moments against measurements.", "The remaining notes are on the crystal's structure and ground state.", "Without a U, r²SCAN can turn an insulating sulfide or selenide with moments into a metal, as r²SCAN did GaV₄S₈ in our tests, though most such metals had no gap in HSE06 either.", "r²SCAN can give a metal moments that are too large, or that the real one lacks, and can choose the wrong order."], "caution": "The crystal's structure or ground state is in some doubt; see the notes after the results.", "structure": {"cell": {"a": 5.593, "c": 11.507}, "sites": [["Cu", "2a", 0, 0, 0], ["Zn", "4d", 0, 0.5, 0.25], ["Mn", "2b", 0, 0, 0.5], ["Se", "8i", 0.2436, 0.2436, 0.1247]], "relaxed_in": "r²SCAN", "starting_structure": "a calculated one from the Alexandria database"}, "values": {"anisotropy_constant_MJ_per_m3": -0.2, "anisotropy_energy_meV_per_magnetic_atom": -0.22, "easy_plane_at_right_angles_to": "c", "direction_is_clear_of_the_k_point_error": true, "field_that_turns_it_out_of_the_plane_T": 1.9, "spin_magnetisation_T": 0.26, "orbital_moments_μB": {"spins along c": {"Cu": 0.011, "Mn": 0.019, "Se": 0.009}, "spins along a": {"Cu": 0.016, "Mn": 0.019, "Se": 0.009}}}, "ground_state": {"method": "r²SCAN", "program": "dft", "energy_above_hull_meV_per_atom": 39, "magnetic_order": "ferromagnetic"}, "notes_on_the_results": {"notes": ["Spin–orbit coupling is added to the collinear state by second variation. In r²SCAN the spin moments within atomic spheres are Cu −0.22, Mn 4.08, Se −0.06 μB.", "The spins lie in the plane at right angles to c. Along c they cost 0.221 meV per magnetic atom more, so K = −0.197 MJ/m³, to within about 0.057 from the k-points and how they are summed.", "In meV per magnetic atom, the energy along a less that along c is made of −0.205 from spin–orbit coupling in second variation with smearing, −0.012 from removing the smearing and −0.005 from the dipolar fields between the atoms (without a sample's shape). Half the change in each element's spin–orbit energy is Cu +0.108, Zn −0.017, Mn −0.027, Se −0.258. That splits what two elements cause together equally between them, and would add up to the first part if second order were exact.", "Orbital moments are means over a site's atoms, projected on orthogonalised (Löwdin) atomic orbitals, in second variation, and positive where parallel to the atom's spin.", "As a magnet it has no easy axis, and so no magnetic hardness.", "The dipolar part is summed over the spin density of the run without spin–orbit coupling. It leaves out each atom's field on itself, taking an atom to be all the points that lie nearest to it.", "In its projected form, r²SCAN sees the spin density only along the direction that is being tested, so a tilt of the spins away from that direction has no exchange field.", "The finest k-mesh has 6,615 points. The directions' energies are summed on it by tetrahedra, which have no smearing but converge more slowly with the k-mesh. The density, the spin and orbital moments and the elements' shares have a Gaussian smearing of 0.1 eV. The PAW data and the cutoff, of 528 eV, are the defaults of the DFT code.", "The remaining notes are on the crystal's structure and ground state.", "The Mn ions lie on a symmetry axis and, by a rough count from the net moment, may have their d level partly filled. Uniform strains that split it led to no clearly lower state, but no run started from a Jahn–Teller distortion that alternates from ion to ion. So r²SCAN could have missed a gap that needs such a distortion, or an order of the orbitals or charges."]}, "run_times": {"this_property": ["r²SCAN single point (8 atoms, 245 k-points, spin-polarised): 32 s on 4 vCPUs (Intel Xeon).", "NumPy and SciPy, dipolar sum over the spin density: 6 s on 4 vCPUs (Intel Xeon).", "r²SCAN single point with force-theorem magnetic anisotropy, continued from the converged state, 2 runs (8 atoms, 245 k-points, spin-polarised): 3.7 min (1,960-point k-mesh for the non-self-consistent bands) and 7.8 min (6,615-point k-mesh for the non-self-consistent bands) on 4 vCPUs (Intel Xeon).", "Together these used 48 vCPU-minutes."]}}